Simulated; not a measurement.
{"formula": "LiVRuSi", "space_group": "F-43m", "property": "effective masses", "method": {"name": "r²SCAN without spin–orbit coupling or phonons, as the bare bands' conductivity masses, averaged over each edge's carriers at 300 K", "program": "The DFT code and BoltzTraP2 26.3.1", "known_error": "We have no test on the edges of a gap that may lie between d levels, whose masses depend strongly on the functional."}, "notes": ["The distance to the next band is the least at one k-point, among the states within 0.1 eV of the edge.", "Spin–orbit coupling splits a degenerate valence top, and in our tests on nine cubic crystals made the holes' density-of-states mass 1.8 times lighter.", "The remaining notes are on the crystal's structure and ground state.", "In an intermetallic compound, boride, carbide or silicide of a transition metal, the gap in r²SCAN can be too wide as well as too narrow."], "caution": "Some of these results are doubtful; see the notes after them.", "values": {"electron_mass_mₑ": 0.6, "electron_density_of_states_mass_mₑ": 1.2, "effective_density_of_conduction_states_at_300_K_per_cm3": 3.3e+19, "conduction_bottom_at": "X", "distance_to_the_next_conduction_band_eV": 0.94, "hole_mass_mₑ": 0.76, "hole_density_of_states_mass_mₑ": 3.2, "effective_density_of_valence_states_at_300_K_per_cm3": 1.4e+20, "valence_top_at": "L", "distance_to_the_next_valence_band_eV": 0.0}, "structure": {"cell": {"a": 5.821}, "sites": [["Li", "4a", 0, 0, 0], ["V", "4c", 0.25, 0.25, 0.25], ["Ru", "4b", 0.5, 0.5, 0.5], ["Si", "4d", 0.75, 0.75, 0.75]], "relaxed_in": "r²SCAN", "starting_structure": "a calculated one from the Open Quantum Materials Database"}, "ground_state": {"method": "r²SCAN", "program": "dft", "energy_above_hull_meV_per_atom": 9, "magnetic_order": "none"}, "notes_on_the_results": {"notes": ["Two bands meet at the valence top, to within 5 meV.", "The gap of these bands, 0.34 eV, is well under HSE06's with spin–orbit coupling, 0.98, but HSE06 can overstate the gaps of such compounds, so either may be the nearer."]}, "run_times": {"this_property": ["r²SCAN single point with band energies, 6 runs (4 atoms, 432 k-points): from 3 s (bands at 45 k-points) to 7 s (bands at 320 k-points) on 4 vCPUs (AMD EPYC), summing to 28 s.", "BoltzTraP2, band interpolation and Boltzmann transport (4 atoms, 3 bands, 471 irreducible k-points): 29 s on 4 vCPUs (Intel Xeon).", "Together these used 3.8 vCPU-minutes."]}}